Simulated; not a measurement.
{"formula": "LiCa2TcN4", "space_group": "Pmn2_1", "property": "refractive index and optical absorption", "method": {"name": "r²SCAN by independent particles, moved to HSE06's gap, without excitons, local fields, phonons or spin–orbit coupling", "program": "dft", "known_error": "In our tests on 54 crystals with direct gaps over 1.2 eV, it missed the refractive index measured below the gap by 3% on average, while Abbe numbers were about a quarter too high, and absorption near the edge was often only half the measured."}, "notes": ["The onsets share the error of HSE06's gap. In our tests on 150 semiconductors to which it gave 1 to 4 eV, HSE06 missed the measured gap by 0.3 eV on average, and was up to about 1 eV too narrow in ionic ones.", "Coordinates of k are in the reciprocal axes of the conventional cell.", "The remaining notes are on the crystal's structure and ground state.", "The gap in r²SCAN is typically 20 to 30% too narrow, by our tests."], "structure": {"cell": {"a": 7.635, "b": 6.232, "c": 5.162}, "sites": [["Li", "2a", 0, 0.1406, 0], ["Ca", "4b", 0.2443, 0.3088, 0.4673], ["Tc", "2a", 0, 0.8312, 0.511], ["N", "2a", 0, 0.0999, 0.3833], ["N", "2a", 0, 0.8528, 0.8539], ["N", "4b", 0.2021, 0.6872, 0.4365]], "relaxed_in": "r²SCAN", "starting_structure": "a calculated one from the Alexandria database"}, "values": {"refractive_index_at_long_wavelengths": 2.35, "electronic_permittivity": 5.51, "refractive_index_at_589_nm": 2.51, "refractive_index_at_589_nm_by_polarisation": {"along a": 2.56, "along b": 2.52, "along c": 2.45}, "birefringence_at_long_wavelengths": 0.082, "birefringence_at_589_nm": 0.113, "abbe_number": 10, "onset_of_direct_absorption_at_1_per_μm_eV": 3.4, "onset_above_band_gap_eV": 0.17, "onset_of_direct_absorption_at_10_per_μm_eV": 3.43, "direct_absorption_at_589_nm_per_μm": 0, "efficiency_of_an_ideal_solar_cell_0.5_μm_thick_by_direct_absorption_percent": 1.6}, "ground_state": {"method": "r²SCAN", "program": "dft", "energy_above_hull_meV_per_atom": 0, "magnetic_order": "none"}, "notes_on_the_results": {"notes": ["Every transition is moved up by 0.74 eV, which makes the least direct gap 3.40 eV, as in HSE06. The band gap in HSE06 is 3.24 eV, and without phonons nothing is absorbed between the two.", "The transition across r²SCAN's least direct gap, at a point near k = (0.5, 0.4, 0.39), is weak: its Kane energy 2|p|²/m is 0.40 eV, as a mean over polarisations (0.65 along a, 0.33 along b and 0.22 along c). That is summed over the 2 transitions within about 0.03 eV of the lowest. The first transition at that point whose mean Kane energy is 1 eV or more lies 0.51 eV higher. But absorption is strong just above that gap, so the transition across the least direct gap doesn't describe the edge.", "Up to 10 eV, the mean ε₂, smoothed by 0.1 eV, has peaks of 7.5 at 3.9 eV, 5.4 at 4.8 eV and 7.2 at 7.4 eV."]}, "run_times": {"this_property": ["HSE06 single point with band energies (16 atoms, 54 k-points, bands at 9 k-points): 82 s on 16 vCPUs (Intel Xeon).", "r²SCAN single point with independent-particle optics (16 atoms, 72 k-points, 36-point k-mesh for the optics, 140 bands, k·p interpolation between the k-points): 93 s on 4 vCPUs (Intel Xeon).", "r²SCAN single point with independent-particle optics (16 atoms, 72 k-points, 1 k-point for the optics, 57 empty bands): 54 s on 4 vCPUs (Intel Xeon).", "Together these used 32 vCPU-minutes."]}}